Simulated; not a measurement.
{"formula": "C12H14Cl2N2OS", "space_group": "P-1", "property": "relaxed structure and formation energy", "method": {"name": "r²SCAN+rVV10", "program": "dft", "known_error": "On molecular and organic crystals with hydrogen in our tests, none with a Hubbard U, it put 14 formation energies 0.1 eV per atom below their measured enthalpies, and made volumes 5% too small, on average. Its competing phases and elements may have used any of our builds. Put on one zero, their energies agreed within 0.13 meV per atom in nine of ten, but about one magnetic run in fifty ended in another state."}, "notes": ["The hull is built from a list of measured and predicted phases of these elements, in the same method. Most of those were relaxed by a learned potential and then loosely by DFT, which in a few left the potential's cell as it was.", "The formation energy leaves out zero-point energy, which matters with so much hydrogen, and in our tests those of compounds rich in N–H bonds lay 0.06 to 0.19 eV per atom below their measured enthalpies.", "The cohesive energy is relative to free atoms, and not to free molecules.", "An organic compound can lie far above the hull and still keep, since its bonds change only over high barriers.", "The groups are judged by their atoms' distances, and leave out bonds to metals.", "A label such as C1 counts that element's sites, in the structure's order.", "The formation energy is relative to graphite, H₂ molecules, O₂ molecules, N₂ molecules, orthorhombic S₈ and Cl₂ molecules.", "Our list of phases has no other structure of this formula, so none was compared.", "In a crystal of molecules, the gap in r²SCAN+rVV10 was typically 35 to 45% narrower than by G₀W₀ in our tests."], "structure": {"cell": {"a": 5.641, "b": 10.492, "c": 11.643, "alpha": 89.8, "beta": 86.1, "gamma": 78.21}, "sites": [["C", "2i", 0.0083, 0.2666, 0.4485], ["C", "2i", 0.0288, 0.886, 0.7021], ["C", "2i", 0.0961, 0.8315, 0.5924], ["C", "2i", 0.152, 0.1573, 0.2305], ["C", "2i", 0.1851, 0.3084, 0.3785], ["C", "2i", 0.2059, 0.4663, 0.7718], ["C", "2i", 0.2262, 0, 0.8389], ["C", "2i", 0.2569, 0.2269, 0.7892], ["C", "2i", 0.2602, 0.2542, 0.2702], ["C", "2i", 0.2607, 0.366, 0.9656], ["C", "2i", 0.3314, 0.3472, 0.8365], ["C", "2i", 0.392, 0.6724, 0.1878], ["H", "2i", 0.0091, 0.4821, 0.7873], ["H", "2i", 0.0428, 0.6928, 0.4662], ["H", "2i", 0.068, 0.3672, 0.9852], ["H", "2i", 0.1306, 0.0677, 0.6849], ["H", "2i", 0.2104, 0.112, 0.147], ["H", "2i", 0.249, 0.4559, 0.6793], ["H", "2i", 0.2644, 0.5528, 0.8019], ["H", "2i", 0.2963, 0.4595, 0.9927], ["H", "2i", 0.2946, 0.7577, 0.1442], ["H", "2i", 0.3652, 0.2912, 0.0178], ["H", "2i", 0.3322, 0.5865, 0.1573], ["H", "2i", 0.3419, 0.6833, 0.2799], ["H", "2i", 0.3825, 0.1195, 0.9309], ["H", "2i", 0.4052, 0.2849, 0.2187], ["O", "2i", 0.1714, 0.2264, 0.6952], ["N", "2i", 0.1296, 0.9896, 0.7384], ["N", "2i", 0.2958, 0.1173, 0.8572], ["S", "2i", 0.267, 0.8856, 0.9403], ["Cl", "2i", 0.3082, 0.8894, 0.5035], ["Cl", "2i", 0.3192, 0.4301, 0.4284]], "relaxed_in": "r²SCAN+rVV10", "before_relaxation": {"source": "a measured one from the Crystallography Open Database", "space_group": "P-1", "cell": {"a": 5.761, "b": 10.672, "c": 11.687, "alpha": 89.97, "beta": 87.44, "gamma": 79.14}, "sites": [["C", "2i", 0.0097, 0.2667, 0.4453], ["C", "2i", 0.0187, 0.8892, 0.702], ["C", "2i", 0.0899, 0.8323, 0.5955], ["C", "2i", 0.1605, 0.1524, 0.2332], ["C", "2i", 0.1855, 0.3067, 0.378], ["C", "2i", 0.2103, 0.463, 0.773], ["C", "2i", 0.2191, 0.0028, 0.8374], ["C", "2i", 0.2497, 0.228, 0.7908], ["C", "2i", 0.2635, 0.2506, 0.2727], ["C", "2i", 0.2641, 0.3631, 0.9672], ["C", "2i", 0.3301, 0.3454, 0.8383], ["C", "2i", 0.3997, 0.6748, 0.1841], ["H", "2i", 0.0386, 0.4756, 0.7873], ["H", "2i", 0.0411, 0.6941, 0.4826], ["H", "2i", 0.0919, 0.3757, 0.9794], ["H", "2i", 0.1067, 0.06, 0.6919], ["H", "2i", 0.2127, 0.1132, 0.1613], ["H", "2i", 0.2484, 0.4502, 0.6908], ["H", "2i", 0.2675, 0.5385, 0.7994], ["H", "2i", 0.3204, 0.4378, 0.9959], ["H", "2i", 0.3239, 0.7509, 0.1435], ["H", "2i", 0.3382, 0.287, 0.0084], ["H", "2i", 0.3416, 0.6002, 0.1565], ["H", "2i", 0.3618, 0.6861, 0.2664], ["H", "2i", 0.3711, 0.1227, 0.9187], ["H", "2i", 0.3855, 0.279, 0.2283], ["O", "2i", 0.1561, 0.2293, 0.6988], ["N", "2i", 0.1156, 0.9946, 0.7384], ["N", "2i", 0.2906, 0.1186, 0.857], ["S", "2i", 0.2672, 0.8883, 0.936], ["Cl", "2i", 0.3016, 0.8886, 0.5095], ["Cl", "2i", 0.3154, 0.4292, 0.428]]}}, "values": {"formation_energy_eV_per_atom": -0.172, "energy_above_hull_meV_per_atom": 233, "cohesive_energy_eV_per_atom": 4.65, "band_gap_eV": 3.02, "gap_is_direct": true, "least_direct_gap_eV": 3.02, "density_g_per_cm3": 1.51, "volume_Å3_per_atom": 10.52, "magnetic_order": "none", "covalent_groups_of_non_metals_per_formula_unit": {"C12H14Cl2N2OS": 1}, "dimensions_of_bonding": 0, "is_polar": false, "nearest_neighbours_Å": {"H–N": 1.02, "C–H": 1.08, "C–O": 1.23, "C–N": 1.34, "C–C": 1.38, "C–S": 1.67, "C–Cl": 1.73}, "neighbours": {"C1, C4 and C9": "1 H at 1.08 Å and 2 C at 1.38 to 1.39 Å (C–C–C 118 to 121°)", "C2": "2 C at 1.39 and 1.40 Å and 1 N at 1.40 Å", "C3 and C5": "2 C at 1.38 to 1.40 Å (121 to 122° apart) and 1 Cl at 1.73 Å", "C6, C10 and C12": "3 H at 1.09 Å and 1 C at 1.53 to 1.54 Å", "C7": "2 N at 1.34 and 1.39 Å (115° apart) and 1 S at 1.67 Å", "C8": "1 O at 1.23 Å, 1 N at 1.38 Å and 1 C at 1.52 Å", "C11": "4 C (1 at 1.52, 2 at 1.53 and 1 at 1.54 Å)", "H1, H2, H3, H5, H6, H7, H8, H9, H10, H11, H12 and H14": "1 C at 1.08 to 1.09 Å", "H4": "1 N at 1.03 Å, facing 1 O at 1.73 Å (N–H···O 138°)", "H13": "1 N at 1.02 Å, facing 1 S at 2.55 Å (N–H···S 159°)", "O": "1 C at 1.23 Å", "N1 and N2": "1 H at 1.02 to 1.03 Å and 2 C at 1.34 to 1.40 Å (C–N–C 127 to 128°)", "S": "1 C at 1.67 Å", "Cl1 and Cl2": "1 C at 1.73 Å"}, "lowest_mixture_of_other_formulas": [{"formula": "NH4Cl", "space_group": "P-43m", "share_of_atoms": 0.375, "formation_energy_eV_per_atom": -0.706, "structure_is_from": "the Materials Project"}, {"formula": "C", "share_of_atoms": 0.344}, {"formula": "CH4", "space_group": "I-43m", "share_of_atoms": 0.156, "formation_energy_eV_per_atom": -0.258, "structure_is_from": "the Materials Project"}, {"formula": "H2O", "space_group": "R-3", "share_of_atoms": 0.094, "formation_energy_eV_per_atom": -1.067, "structure_is_from": "the Materials Project"}, {"formula": "S", "share_of_atoms": 0.031}], "energy_above_that_mixture_meV_per_atom": 233}, "measured": ["Measured at 153 K: a = 5.761 Å, b = 10.672 Å, c = 11.687 Å, α = 89.97°, β = 87.44° and γ = 79.14° (Acta Crystallographica E, 2007; COD 2216439). The relaxed volume is 4.5% smaller. In the measured cell, the relaxed fractional coordinates put every atom but H within 0.10 Å of its measured place, and every H within 0.25 Å. A measured place of H is often rough, above all where it was found with X-rays, which hardly see H and put it too near the atom that it is bonded to."], "notes_on_the_results": {"notes": ["DFT reaches this structure both by itself and after a learned potential has taken the relaxation's first steps. No distortion of lower symmetry was looked for, except any that an order of spins or orbitals brings, so the crystal may be unstable against one.", "The strongest bonds, judged by their lengths, form separate C₁₂H₁₄ON₂SCl₂ groups, and the shortest contact between those is H–H at 2.24 Å. Between atoms other than H it is C–O at 3.08 Å.", "No moments survive from a start with parallel spins.", "The band gap is direct, at the zone-boundary point k = (0.5, 0.5, 0). Here k is in the reciprocal axes of the conventional cell."]}, "run_times": {"relaxation_and_ground_state": ["The learned potential PET-MAD, first guess at the structure, which DFT may not use (64 atoms): 51 s on 4 vCPUs (AMD EPYC).", "r²SCAN+rVV10 single point, 2 runs (64 atoms, 16 k-points, spin-polarised): 27 to 28 s each on 16 vCPUs (Intel Xeon).", "r²SCAN+rVV10 relaxation, 3 runs (64 atoms): from 31 s (12 k-points, 10 steps) to 89 s (16 k-points, 13 steps) on 16 vCPUs (Intel Xeon), summing to 2.6 min.", "r²SCAN+rVV10 single point with band energies, 3 runs (64 atoms, 16 k-points): from 19 s (bands at 24 k-points) to 42 s (bands at 80 k-points) on 16 vCPUs (Intel Xeon), summing to 84 s.", "Together these used 82 vCPU-minutes."]}}